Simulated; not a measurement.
{"formula": "CaSb3O(PO4)3", "space_group": "P2_1/m", "property": "effective masses", "method": {"name": "r²SCAN without spin–orbit coupling or phonons, as the bare bands' conductivity masses, averaged over each edge's carriers at 300 K", "program": "The DFT code and BoltzTraP2 26.3.1", "known_error": "We have no test on bands as narrow as its holes', whose masses depend strongly on the functional, and whose real carriers often hop as small polarons, while in our tests the electrons' masses of 12 semiconductors were 8% off HSE06's."}, "notes": ["A carrier's mass is the harmonic mean over directions.", "The distance to the next band is the least at one k-point, among the states within 0.1 eV of the edge.", "Spin–orbit coupling on its heavy atoms can change the masses markedly.", "Values are capped at 50 mₑ. A heavier mass is only rough, and the interpolation's noise can make it far too light.", "Coordinates of k are in the reciprocal axes of the conventional cell.", "The remaining notes are on the crystal's structure and ground state.", "The gap in r²SCAN is typically 20 to 30% too narrow, by our tests."], "caution": "The crystal's structure or ground state is in some doubt; see the notes after the results.", "structure": {"cell": {"a": 8.326, "b": 6.89, "c": 10.958, "beta": 104.79}, "sites": [["Ca", "2e", 0.3789, 0.25, 0.8046], ["Sb", "2a", 0, 0, 0], ["Sb", "2e", 0.3449, 0.25, 0.2453], ["Sb", "2e", 0.7482, 0.25, 0.4304], ["P", "2e", 0.1742, 0.25, 0.5111], ["P", "2e", 0.6903, 0.25, 0.0941], ["P", "2e", 0.7532, 0.25, 0.7445], ["O", "2e", -0.0103, 0.25, 0.4384], ["O", "2e", 0.1279, 0.25, 0.1244], ["O", "2e", 0.2724, 0.25, 0.4098], ["O", "2e", 0.515, 0.25, 0.0085], ["O", "2e", 0.6854, 0.25, 0.2342], ["O", "2e", 0.8352, 0.25, 0.6359], ["O", "2e", 0.9024, 0.25, 0.8642], ["O", "4f", 0.2199, 0.5587, 0.9232], ["O", "4f", 0.224, 0.0744, 0.6003], ["O", "4f", 0.3609, 0.5751, 0.2509]], "relaxed_in": "r²SCAN", "starting_structure": "a calculated one from the Materials Project"}, "values": {"electron_mass_mₑ": 1.1, "electron_masses_by_direction_mₑ": {"along b": 0.46, "at 10° from [101]": 2.6, "at 6° from [10−1]": 6.1}, "electron_density_of_states_mass_mₑ": 1.5, "effective_density_of_conduction_states_at_300_K_per_cm3": 4.4e+19, "conduction_bottom_at": "zone-boundary point k = (0, 0, 0.5)", "distance_to_the_next_conduction_band_eV": 0.36, "hole_mass_mₑ": 3.8, "hole_masses_by_direction_mₑ": {"along b": 1.3, "at 6° from c": "over 50", "at 6° from the normal to the bc plane": "over 50"}, "hole_density_of_states_mass_mₑ": 7.4, "effective_density_of_valence_states_at_300_K_per_cm3": 5e+20, "valence_top_at": "Γ", "distance_to_the_next_valence_band_eV": 0.61}, "ground_state": {"method": "r²SCAN", "program": "dft", "energy_above_hull_meV_per_atom": 138, "magnetic_order": "none"}, "notes_on_the_results": {"notes": ["The valence band comes within 0.02 eV of its top at the zone-boundary point k = (0, 0, 0.5) too.", "Holes, whose edge lies at Γ: 1.28 mₑ along b, 210 at 6° from c and 920 at 6° from the normal to the bc plane, with a harmonic mean of 3.81. Their band comes within 0.02 eV of that edge at the zone-boundary point k = (0, 0, 0.5), where the gap counts as direct. Their density-of-states mass, with all bands and valleys, is 7.38 mₑ. At the edge's own wavevector, the next band lies 0.91 eV lower. Among the states within 0.1 eV of the edge, that vertical distance falls to about 0.61 eV.", "The remaining notes are on the crystal's structure and ground state.", "Started from a learned potential's guess instead, DFT relaxes the crystal into another form, with space group P2_1/m and 15.20 Å³ per atom, which is 39 meV per atom lower, and which the energy above the hull doesn't count."]}, "run_times": {"this_property": ["r²SCAN single point with band energies, 5 runs (40 atoms, 18 k-points): from 27 s (bands at 32 k-points) to 4.0 min (bands at 320 k-points) on 16 vCPUs (Intel Xeon), summing to 11 min.", "BoltzTraP2, band interpolation and Boltzmann transport (40 atoms, 4 bands, 445 irreducible k-points): 4 s on 4 vCPUs (AMD EPYC).", "Together these used 3.0 vCPU-hours."]}}